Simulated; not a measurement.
{"fragment": "CH2NCH", "formula": "C2H3N", "face": "ε-TaN(10-11)", "about": "Part of a network of reactions for the thermal atomic layer deposition of TaN on itself. The slab was cut from the crystal at rev-vdW-DF2's lattice (a = 5.210, c = 2.913 Å), and is 9.2 Å thick, with its lowest 58% of atoms held and N outermost. In rev-vdW-DF2 it had the lowest surface energy of 12 endings with the film's own formula, of 4 low-index faces that aren't polar, each in its smallest cell. In rev-vdW-DF2's tests of this slab with Cl, CO and an adatom, a finer k-mesh than the energies' moved an energy of adsorption by up to 0.02 eV (0.7%), a wider cell (where the site was the same) by 0.006 eV (0.3%), and more held layers by 0.03 eV (1.1%), where the percentages are of those energies' mean size. Vibrations are taken on a rigid slab, so by the reduced mass the stretch of a bond to one of its N, other than H's, can be a quarter or more too low. The film is taken to be this form of the crystal, though it may grow in another, or be amorphous.", "method": "Plane-wave PAW DFT. rev-vdW-DF2 made the structures and vibrations, from starts that learned potentials proposed, and r²SCAN+rVV10, optB88-vdW and RPBE are single points on those structures. optB88-vdW is close kin to rev-vdW-DF2, so their agreement shows little, and RPBE has no dispersion, so it binds large fragments too weakly. A star marks what is adsorbed. Each fragment is alone in its cell on a clean face, where a film that grows is crowded and rough. Energies are electronic, with no zero-point energy unless they say so. The slab is Ta48N48, with its lowest 56 atoms held, in a cell of 1.12 nm² by 25 Å, with a dipole correction. Its k-mesh is 2×2 shifted for structures and 3×3 shifted for energies, which are extrapolated from a Gaussian smearing of 0.2 eV. Each energy had a search for lower electronic states. rev-vdW-DF2's also tested for a magnet, and the other methods have spin only where it found one. Free molecules and solids were relaxed in rev-vdW-DF2 too, in cells and meshes of their own, and each method has one cutoff for them and the slab. Atoms count as bonded within 1.22 times the sum of their covalent radii plus 0.1 Å, and hollows of different stacking aren't told apart. Wavenumbers are with the slab held still, so by the reduced mass the stretch of a bond to one of its atoms is too low, by up to about half where that atom is much the lighter.", "search": "The learned potential PET-MAD relaxed 112 starts, which were made by docking it at random sites. It then tried 64 changes to the lowest. Another learned potential relaxed 144 more starts. DFT relaxed 3 of the proposed structures.", "known_errors": ["Against 9 binding energies of H, O and small molecules on Ru, Rh and Ir, derived from measurements, the mean absolute error was 0.33 eV (29% of the mean size) in rev-vdW-DF2, 0.49 (43%) in r²SCAN+rVV10, 0.33 (29%) in optB88-vdW and 0.29 (25%) in RPBE. In rev-vdW-DF2, all of them were too strong. RPBE's error is mostly that of NH₃ and two alkanes, which it binds too weakly or not at all. In rev-vdW-DF2, 7 differences between them of over 0.2 eV (0.61 on average) were 25% off, and 100% had the right sign. So rev-vdW-DF2 missed our pass mark (0.2 eV and 25%, with differences under 50% off and 85% right in sign). Trends between faces are barely tested. No measured case had a halogen, a precursor or a large ligand, or was on Mo or a compound.", "A random 75 early fragments were searched again, about three times as hard and from another seed. In rev-vdW-DF2 that found a state over 0.1 eV lower (3% of a mean formation energy) in 6 of them, by at most 0.8 eV. The larger ones among them had had about 50 to 65 starts on PET-MAD, where later ones have 112."], "formation_energy_eV": {"reaction": "2 CH4(g) + NH3(g) → CH2NCH* + 4 H2(g)", "rev-vdW-DF2": 0.57, "r²SCAN+rVV10": 0.65, "optB88-vdW": 0.48, "RPBE": 1.82, "range": "1.34 eV, 152% of their mean size (0.17 eV without RPBE)", "signs": "agree"}, "in_rev-vdW-DF2": {"bonded": "C to 2 Ta; N to 3 Ta; C to 1 Ta", "bonds_to_the_slab_Å": {"C1–Ta(s)": [2.15, 2.39], "N3–Ta(s)": [2.16, 2.55, 2.59], "C4–Ta(s)": [2.25]}, "own_bonds_Å": {"C1–H2": 1.1, "C1–N3": 1.43, "N3–C4": 1.45, "C4–H5": 1.1, "C4–H6": 1.1}, "bader_charge_e": -1.46, "bader_charges_e": {"C1": -0.34, "H2": 0.04, "N3": -1.19, "C4": -0.01, "H5": 0.03, "H6": 0.03}, "work_function_eV": {"clean": 4.28, "with_it": 4.32}, "d_band_centre_of_the_bonded_atoms_when_clean_eV": 0.9, "largest_move_of_a_slab_atom_Å": 0.12, "wavenumbers_cm-1": "194 261 272 347 454 510 630 655 737 869 955 1093 1154 1231 1404 2961 2964 3041", "poses_and_their_eV_above_it_on_the_structures_mesh": [["C to 2 Ta; N to 3 Ta; C to 1 Ta", 0.0], ["C to 3 Ta; N to 2 Ta; C to 1 Ta", 0.38]], "structure_Å": "C1 0.00 0.00 0.77; H2 0.65 -0.09 1.65; N3 -0.83 -1.14 0.56; C4 -0.79 -2.31 1.42; H5 -1.79 -2.56 1.81; H6 -0.04 -2.23 2.21; Ta(s) 1.04 -0.86 -1.20; Ta(s) -0.23 1.73 -0.49; Ta(s) -2.45 -0.86 -0.84; Ta(s) -0.23 -3.40 -0.47"}, "run_times": ["a search for a fragment's poses with the learned potential PET-MAD (102 atoms): 515 s on 16 vCPUs (AMD EPYC).", "relaxations with a learned potential, and not DFT (102 atoms): 18 s on one shared H100.", "rev-vdW-DF2 relaxation of a slab, 4 runs (96 to 102 atoms): 72 to 458 s each on 16 vCPUs (AMD EPYC, Intel Xeon).", "rev-vdW-DF2 single point on a slab, with a search for lower electronic states, 3 runs (96 to 102 atoms): 51 to 1,028 s each on 16 vCPUs (AMD EPYC, Intel Xeon).", "r²SCAN+rVV10 single point on a slab, with a search for lower electronic states, 2 runs (96 to 102 atoms): 492 to 514 s each on 16 vCPUs (Intel Xeon).", "optB88-vdW single point on a slab, with a search for lower electronic states, 2 runs (96 to 102 atoms): 78 to 119 s each on 16 vCPUs (AMD EPYC).", "RPBE single point on a slab, with a search for lower electronic states, 2 runs (96 to 102 atoms): 99 to 153 s each on 16 vCPUs (AMD EPYC, Intel Xeon).", "rev-vdW-DF2 force constants of an adsorbate by finite differences in the DFT code (102 atoms): 1,776 s on 16 vCPUs (Intel Xeon)."]}